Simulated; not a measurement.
{"formula": "MgIr2Ga", "space_group": "Fm-3m", "property": "plasma frequency and Fermi velocity", "method": {"name": "r²SCAN", "program": "The DFT code and BoltzTraP2 26.3.1", "known_error": "In our tests on 28 metals, its plasma frequencies missed the measured ones by 13% in the median and were mostly too high, most of all in the magnets Fe and FeSn, at 1.7 and 2.6 times the measured."}, "notes": ["BoltzTraP2 interpolated the bands from 120 irreducible k-points. The sums over the Fermi surface are at 300 K, without spin–orbit coupling. The plasma frequency is Drude's, unscreened. All electrons are taken to have one mean free path λ, which isn't calculated. Correlations that make electrons heavier are left out."], "values": {"plasma_frequency_eV": 7.12, "rms_fermi_velocity_1e5_m_per_s": 10.9, "resistivity_times_mean_free_path_1e-16_ohm_m2": 10.7}, "structure": {"cell": {"a": 6.08}, "sites": [["Mg", "4a", 0, 0, 0], ["Ir", "8c", 0.25, 0.25, 0.25], ["Ga", "4b", 0.5, 0.5, 0.5]], "relaxed_in": "r²SCAN", "starting_structure": "a calculated one from the Open Quantum Materials Database"}, "ground_state": {"method": "r²SCAN", "program": "dft", "energy_above_hull_meV_per_atom": 0, "magnetic_order": "none"}, "notes_on_the_results": {"notes": ["On their own k-mesh, these sums have 0.23 states per eV and atom at the Fermi level."]}, "run_times": {"this_property": ["r²SCAN single point with band energies, 3 runs (4 atoms, 9×9×9 k-mesh): from 6 s (bands at 56 k-points) to 10 s (bands at 320 k-points) on 4 vCPUs (AMD EPYC), summing to 23 s.", "BoltzTraP2, band interpolation and Boltzmann transport, 2 runs (4 atoms, 6 bands): 8 s (56 irreducible k-points) and 8 s (120 irreducible k-points) on 4 vCPUs (AMD EPYC).", "Together these used 2.6 vCPU-minutes."]}}